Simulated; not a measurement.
{"formula": "BiGaIr2S6", "space_group": "P2_1/m", "property": "point defect", "of": {"defect": "Ir on Bi's site"}, "method": {"name": "HSE06 supercell at one k-point, with the atoms held where r²SCAN left them after a search in PBEsol, and corrected for its size", "program": "VASP 6.6.1, with our DFT code for the band gap and the permittivities, and pydefect 0.10.1 for the correction"}, "notes": ["Charges from +2 to −2 were calculated, in a supercell of 60 atoms whose images lie 10.6 Å apart. There, at one mean-value k-point, away from Γ, VASP relaxed 16 defect structures with PBEsol, and then, with r²SCAN, the best at each charge that the defect held. A relaxation stops, often at its first step in the second functional, once it is predicted to gain under 4 meV more in the first or 8 meV in the second, and that gain is counted. One that runs out of steps may have up to 50 meV left. The size correction (after Kumagai and Oba) uses a static permittivity of 13 to 26 by axis.", "Where Ir has a partly filled d or f shell, its levels are less sure, since its structures and spins come from semilocal functionals, and a hybrid too can misplace such a shell.", "An electron that might trap itself beside it wasn't sought. Only the nearest neighbours are listed, so longer bonds may be left out."], "caution": "Some of these results are doubtful; see the notes after them.", "values": {"host_band_gap_eV": 1.65, "stable_charges": null, "transition_levels": [{"charges": "0/-2", "above_valence_band_eV": null, "below_conduction_band_eV": null}]}, "structure": {"cell": {"a": 10.56, "b": 3.683, "c": 11.565, "beta": 116.24}, "sites": [["Bi", "2e", 0.0995, 0.25, 0.372], ["Ga", "2e", 0.6623, 0.25, 0.9211], ["Ir", "2e", 0.2516, 0.25, 0.7526], ["Ir", "2e", 0.4572, 0.25, 0.3532], ["S", "2e", 0.0499, 0.25, 0.7963], ["S", "2e", 0.2537, 0.25, 0.1446], ["S", "2e", 0.4587, 0.25, 0.7228], ["S", "2e", 0.6322, 0.25, 0.5699], ["S", "2e", 0.6399, 0.25, 0.107], ["S", "2e", 0.8554, 0.25, 0.3917]], "relaxed_in": "r²SCAN", "starting_structure": "a calculated one from the Open Quantum Materials Database"}, "ground_state": {"method": "r²SCAN", "program": "our DFT code", "energy_above_hull_meV_per_atom": 28, "magnetic_order": "none"}, "notes_on_the_results": {"notes": ["VASP then ran HSE06 on two of the defect's structures and on the perfect cell, with the atoms held. Those are the states that were stable in r²SCAN or might become so, with any other spin that lay lowest in PBEsol but that neither of the two could hold, and the hybrid hasn't tested any other charge. The valence-band top is the perfect cell's highest level, moved by r²SCAN's step from its k-point to the true top, and the gap of 1.6 eV is HSE06's by our DFT code. These values leave out spin–orbit coupling, which narrows the ground state's gap by 0.07 eV.", "As the Fermi level rises through the gap, the defect's charge seems to go from 0 to −2. (0/−2) isn't settled: at a charge of −1, its hole might trap itself in so polar a crystal, and no distortion that would trap it was calculated. Whatever that state's energy, the charges 0 and −2 cross 1.34 eV above the valence-band top and 0.31 eV below the conduction-band bottom. The charge of 0 may not be stable at all, since the state at a charge of −1 may lie lower. No positive state was found to be stable in the gap.", "Counting from the valence-band top, the study from r²SCAN's energies, in the same gap, has (0/−2) unsettled at 1.26 eV.", "At a charge of 0, it has 5 S at 2.25 to 2.59 Å, where Bi had 7 S at 2.64 to 3.19 Å (of which 2 S are now 3.54 to 3.57 Å away), and lies 0.7 Å off the site. At a charge of −2, it has 4 S at 2.29 to 2.64 Å, where Bi had 7 S at 2.64 to 3.19 Å (of which 3 S are now 3.36 to 3.83 Å away), and lies 0.9 Å off the site, and 2 S atoms have moved 0.9 Å off their sites.", "The remaining notes are on the crystal's structure and ground state.", "Spin–orbit coupling narrows the gap in r²SCAN little, if at all. In our tests on such compounds of Pb, Bi or Po, that gap was typically 20 to 30% narrower than HSE06's, which may itself be too wide."], "on_the_method": {"known_error": "This sort of defect wasn't checked systematically, but donors' levels deeper than 0.1 eV were 0.3 eV from measured ones on average, and anion vacancies' 0.5 eV."}}, "run_times": {"this_property": ["Our DFT code, r²SCAN single point (20 atoms, 24 k-points): 22 s on 4 vCPUs (AMD EPYC).", "Our DFT code, r²SCAN single point (20 atoms, 100 k-points): 16 s on 16 vCPUs (AMD EPYC).", "Our DFT code, HSE06 single point with band energies (20 atoms, 48 k-points, bands at 4 k-points): 3.1 min on 32 vCPUs (AMD EPYC).", "Our DFT code, r²SCAN single point with band energies (20 atoms, 70 k-points, bands at 4 k-points): 10 s on 16 vCPUs (AMD EPYC).", "Our DFT code, r²SCAN DFPT Γ-point phonons, permittivity and Born charges with their ground state (20 atoms, 70 k-points, further k-points of its own for the field's response): 3.5 min on 16 vCPUs (AMD EPYC).", "pydefect, finite-size charge corrections, 15 runs: 2 to 3 s each on 4 vCPUs (AMD EPYC), summing to 42 s.", "Its runs, timed or not, include those on the perfect crystal, and the semilocal search for the defect's structures."]}}